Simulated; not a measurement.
{"formula": "Sr2CaAuN", "space_group": "P4/mmm", "property": "optical response and colour of a metal", "method": {"name": "r²SCAN+rVV10", "program": "dft", "known_error": "In our tests on 21 metals, its reflectance near 633 nm missed the measured one by 4 percentage points in the median, but by 19 to 28 in copper, TiN and AuAl₂, and in an earlier test by 38 in VN."}, "notes": ["The spectrum is that of independent particles, without local fields or spin–orbit coupling. The free electrons' damping isn't calculated, but taken as 0.1 eV. The transitions between bands are smeared by 0.1 eV, and their lifetimes, which would smooth peaks and dips, are left out.", "A reflectance is a flat surface's at normal incidence, and the colour is that of its mirror reflection in daylight. They and ε are means over polarisations. The film is free-standing and has that mean ε, and the sunlight is AM1.5G. The sphere is far smaller than the wavelength, and a value for a range is a mean over photon energy. The dip is the lowest clear local minimum from 390 to 750 nm, and its place is only rough.", "r²SCAN+rVV10 puts the filled d bands of Au too high, so any transitions from them begin too low, in a true metal by some tenths of an eV.", "The lowest plasmon is taken as the first energy at which ε₁ rises through zero with an ε₂ under 2, or under 5 if that zero is sharp. The strongest peak of energy loss can lie far higher. Over 8 eV ε₁ often grazes zero, so the plasmon can be many eV wide, and another zero could have counted. Its energy hasn't been tested against measurement."], "values": {"unscreened_plasma_energy_of_free_electrons_eV": 3.26, "least_unscreened_plasma_energy_over_polarisations_eV": 3.15, "polarisation_of_plasmon_and_onset": "none, as they are those of the mean ε", "lowest_plasmon_eV": 9.28, "interband_onset_eV": null, "reflectance_percent": {"450 nm": 26, "550 nm": 17, "633 nm": 21, "650 nm": 21}, "permittivity_at_633_nm": {"ε1": 0.87, "ε2": 3.3}, "dip_in_reflectance": {"wavelength_nm": 560, "reflectance_percent": 17}, "interband_ε2": {"0.5 eV": 69, "0.75 eV": 18, "1 eV": 8.2, "1.25 eV": 4.6, "1.5 eV": 3.3, "2 eV": 3.1, "3 eV": 5.7, "5 eV": 5.8}, "colour_CIELAB": {"L*": 50, "a*": 8, "b*": -12, "C*": 14}, "sunlight_absorbed_by_an_opaque_piece_percent": 54, "daylight_through_a_10_nm_film_percent": 70, "width_of_hyperbolic_range_eV": 0.0, "absorption_of_a_small_sphere_in_water_um2_per_um3": {"400 to 700 nm": 21, "700 to 1350 nm": 25}, "mean_interband_ε2_from_800_to_2500_nm": 15}, "structure": {"cell": {"a": 5.162, "c": 4.755}, "sites": [["Sr", "2e", 0, 0.5, 0.5], ["Ca", "1a", 0, 0, 0], ["Au", "1c", 0.5, 0.5, 0], ["N", "1b", 0, 0, 0.5]], "relaxed_in": "r²SCAN+rVV10", "starting_structure": "a calculated one from the Alexandria database"}, "ground_state": {"method": "r²SCAN+rVV10", "program": "dft", "energy_above_hull_meV_per_atom": 96, "magnetic_order": "none"}, "notes_on_the_results": {"notes": ["The free electrons' plasma energy is 3.26 eV (3.3 across c and 3.2 along c). The mean ε₁ first rises through zero at 1.81 eV, but with an ε₂ of 2.9 that is too damped to count as a plasmon. With such a loss a zero counts only if its width is under a fifth of its energy, and this one's width is 0.64 eV. The lowest zero that is sharp, or has little loss, is the plasmon at 9.28 eV. By axis, the lowest plasmons are: 6.21 eV (a zero at 1.78 eV is too damped) across c and none under 8 eV (a zero at 2.08 eV is too damped) along c.", "Up to 8 eV, the mean ε₂ of the transitions between bands has local peaks of 72 at 0.4 eV, 5.7 at 2.9 eV and 6.9 at 4.5 eV. It is already over 1 at 0.3 eV, the lowest energy that is looked at, so no onset is given. A clear window, in which it stays under 1 just above the plasmon, is looked for only where the plasmon lies under 5 eV.", "At 633 nm, by axis, ε is 1.4 + 2.9i across c and −0.18 + 3.9i along c. Depending on the polarisation, it reflects 17% across c and 29% along c, a contrast of 12 points.", "Between 0.5 and 5 eV, a small sphere of it in water absorbs with its most prominent peak at 1.59 eV, where its cross-section for each volume is 54 μm² per μm³ and ε is −2.9 + 2.7i. By 5 eV that cross-section has risen further, to 68. The sphere's plasmon needs ε₁ near −3.5 and a small ε₂.", "From 5.78 eV to 6.20 eV, ε₁ is negative for one polarisation and positive for another, and that is the widest of several such stretches. But to count as hyperbolic it has to be larger in size than ε₂ in both, and no such range is 0.05 eV wide. Within that stretch it comes nearest at 6.00 eV, where ε is −0.66 + 2.5i across c and 0.91 + 3.2i along c."]}, "run_times": {"this_property": ["r²SCAN+rVV10 single point with independent-particle optics (5 atoms, 432 k-points, 79 bands, k·p interpolation between the k-points): 37 s on 4 vCPUs (AMD EPYC)."]}}